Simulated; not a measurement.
{"formula": "Ta2FeCo", "space_group": "Amm2", "property": "relaxed structure and formation energy", "method": {"name": "r²SCAN", "program": "our DFT code", "known_error": "On magnetic metals in our tests, it missed measured formation enthalpies by 0.08 eV per atom and volumes by 2% on average. Its competing phases and elements may have used any of our builds. Put on one zero, their energies agreed within 0.13 meV per atom in nine of ten, but about one magnetic run in fifty ended in another state."}, "notes": ["A learned potential took the relaxation's first steps, and DFT finished it. No distortion of lower symmetry was looked for, except any that an order of spins or orbitals brings, so the crystal may be unstable against one.", "The values with spin–orbit coupling rest on a further run, with no atom moved and the spins started along c. All the others leave it out. In our tests on six compounds, our DFT code and VASP differed by 0.01 eV per atom on average in the coupling's effect on the formation energy.", "The hull is built from a list of measured and predicted phases of these elements, in the same method. Most of those were relaxed by a learned potential and then loosely by DFT, which in a few left the potential's cell as it was.", "In our tests the cohesive energies of 22 transition metals missed by 0.4 eV per atom on average, and a compound carries its elements' errors in proportion.", "The states at the Fermi level are averaged over about 0.1 eV.", "A label such as Ta1 counts that element's sites, in the structure's order.", "The formation energy is relative to bcc Ta, ferromagnetic bcc Fe and ferromagnetic fcc Co (lower in r²SCAN than its usual form).", "Our list of phases has no other structure of this formula, so none was compared.", "r²SCAN puts the magnetic metals Cr, Fe and Co too low in energy beside many of their compounds, so one that has been made can seem unstable, most of all where that element is among its competing phases. In our tests, the formation energies of CoSb, Co₂P, Zr₂Co, HfCo₂, FeGe, FeSi and Cr₃Si lay about 0.1 to 0.2 eV per atom above measured ones, but those of Pt's alloys with Cr or Fe (CrPt₃, FePt, FePt₃ and Fe₃Pt) lay about as far below.", "r²SCAN can give a metal moments that are too large, or that the real one lacks, and can choose the wrong order."], "caution": "Some of these results are doubtful; see the notes after them.", "values": {"formation_energy_eV_per_atom": -0.009, "energy_above_hull_meV_per_atom": 149, "cohesive_energy_eV_per_atom": 6.34, "band_gap_eV": 0.0, "states_at_fermi_level_per_eV_per_atom": 0.69, "unenhanced_sommerfeld_coefficient_mJ_per_K2_per_mol_of_atoms": 1.62, "density_g_per_cm3": 14.0, "volume_Å3_per_atom": 14.13, "magnetic_order": "ferrimagnetic", "kind_of_order_is_decided_in_this_method": false, "net_moment_μB_per_formula_unit": 0.11, "formation_energy_with_spin_orbit_eV_per_atom": -0.02, "band_gap_with_spin_orbit_eV": 0.0, "states_at_fermi_level_with_spin_orbit_per_eV_per_atom": 0.69, "dimensions_of_bonding": 3, "is_polar": true, "nearest_neighbours_Å": {"Ta–Fe": 2.53, "Ta–Co": 2.54}, "neighbours": {"Ta1": "3 Fe (1 at 2.53 and 2 at 2.67 Å), 4 Co at 2.54 Å and 6 Ta (2 at 2.98 and 4 at 3.23 Å)", "Ta2": "4 Fe at 2.54 Å, 3 Co (1 at 2.55 and 2 at 2.65 Å) and 6 Ta (2 at 2.98 and 4 at 3.23 Å)", "Fe": "7 Ta (1 at 2.53, 4 at 2.54 and 2 at 2.67 Å), 2 Co at 2.63 Å and 2 Fe at 2.98 Å", "Co": "7 Ta (4 at 2.54, 1 at 2.55 and 2 at 2.65 Å), 2 Fe at 2.63 Å and 2 Co at 2.98 Å"}, "lowest_mixture_of_other_formulas": [{"formula": "Ta2Co", "space_group": "I4/mcm", "share_of_atoms": 0.543, "formation_energy_eV_per_atom": -0.18, "structure_is_from": "the Materials Project"}, {"formula": "Ta6Fe7", "space_group": "R-3m", "share_of_atoms": 0.299, "formation_energy_eV_per_atom": -0.094, "structure_is_from": "the Materials Project"}, {"formula": "Fe9Co7", "space_group": "Pm-3m", "share_of_atoms": 0.158, "formation_energy_eV_per_atom": -0.205, "structure_is_from": "the Materials Project"}], "energy_above_that_mixture_meV_per_atom": 149}, "structure": {"cell": {"a": 3.998, "b": 2.983, "c": 9.481}, "sites": [["Ta", "2a", 0, 0, 0], ["Ta", "2b", 0.5, 0, 0.2834], ["Fe", "2a", 0, 0, 0.7331], ["Co", "2b", 0.5, 0, 0.5528]], "relaxed_in": "r²SCAN", "before_relaxation": {"source": "a calculated one from the Alexandria database", "space_group": "Amm2", "cell": {"a": 4.007, "b": 3.014, "c": 9.524}, "sites": [["Ta", "2a", 0, 0, 0], ["Ta", "2b", 0.5, 0, 0.2838], ["Fe", "2a", 0, 0, 0.7338], ["Co", "2b", 0.5, 0, 0.553]]}}, "notes_on_the_results": {"notes": ["Another order lies about as low in the rougher runs, and the net moment is small, so the kind of order isn't decided."]}, "run_times": {"relaxation_and_ground_state": ["The learned potential PET-OMat, first guess at the structure, which DFT may not use (4 atoms): 10 s on 4 vCPUs (Intel Xeon).", "Our DFT code, r²SCAN single point, 6 runs (spin-polarised): from 25 s (4 atoms, 162 k-points) to 2.2 min (8 atoms, 288 k-points, light settings) on 4 vCPUs (AMD EPYC), summing to 9.0 min.", "Our DFT code, r²SCAN single point (8 atoms, 288 k-points, spin-polarised, light settings): 57 s on 16 vCPUs (AMD EPYC).", "Our DFT code, r²SCAN relaxation (4 atoms, 648 k-points, 6 steps): 17 s on 4 vCPUs (AMD EPYC).", "Our DFT code, r²SCAN relaxation, 9 runs: from 14 s (4 atoms, 648 k-points, spin-polarised, 4 steps) to 77 s (4 atoms, 3,600 k-points, spin-polarised, 7 steps) on 16 vCPUs (AMD EPYC), summing to 5.0 min.", "Our DFT code, r²SCAN single point, 10 runs (light settings): from 5 s (4 atoms, 576 k-points) to 38 s (8 atoms, 288 k-points, spin-polarised) on 4 vCPUs (AMD EPYC), summing to 4.3 min.", "Our DFT code, r²SCAN single point (8 atoms, 1,800 k-points, spin-polarised): 48 s on 16 vCPUs (AMD EPYC).", "Our DFT code, r²SCAN single point with band energies (4 atoms, 3,600 k-points, bands at 576 k-points, spin-polarised): 24 s on 16 vCPUs (AMD EPYC).", "Our DFT code, r²SCAN single point with density of states (4 atoms, 3,072 k-points, spin-polarised): 23 s on 16 vCPUs (AMD EPYC).", "Our DFT code, r²SCAN+SOC single point with density of states (4 atoms, 3,072 k-points): 59 s on 16 vCPUs (AMD EPYC).", "Together these used 3.2 vCPU-hours."]}}